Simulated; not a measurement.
{"material": "amorphous Ti₅₆Ta₄₄ oxide", "family": "optical oxide films and glasses", "design": {"base": "Ta", "second": "Ti", "second_percent": 56, "third": null, "third_percent": 0, "fourth": null, "fourth_percent": 0}, "nominal_atomic_percent": {"O": 68.94, "Ta": 13.66, "Ti": 17.39}, "method": "One cell of this glass, which learned potentials quenched from the melt and DFT then relaxed. One cell's values scatter about the glass's. Springs kept the hot anions from pairing. So fast a quench leaves more disorder than a real glass has, and the composition may really crystallise or unmix. VASP then calculated the cells in r²SCAN+rVV10 at one k-point, without spin. A cell counts as relaxed if no force is over 0.15 eV/Å. A learned potential proposes how the ions follow a strain or a field, and directions in which it slides are pinned. That can leave one cell's modulus a fifth too high. The moduli are Voigt's averages, an upper bound. Neighbours are counted within 1.32 times the cation's usual distance to its three nearest anions, and their means are over the cations. The mean bond length averages each kind of bond's median. The formation energy is from the elements' crystals and molecules, whose runs had their own cutoff and k-meshes, with no correction. The electrons' responses are plain r²SCAN's. The spectrum is of independent electrons on a finer mesh, with the empty bands raised by HSE06's shift. Tauc's line is fitted where α is 30,000 to 200,000 per cm, and no gap is given where it ends well below the cells' lowest transitions. The index is at 633 nm, from ε∞ in a finite field, with that spectrum's dispersion.", "check_against_measurements": {"summary": "Against measurements on dense films and bulk glasses of oxides and oxynitrides, this method's mean error, and its root-mean-square error in a change, were: density 1% low and 5% (45 cases); Young's modulus 18% low and 21% (29 cases); index 1% high and 3% (34 cases); dielectric constant κ 3% low and 37% (76 cases); Tauc gap 13% low and 23% (31 cases, and 1 with no value). Over amorphous materials of all sorts, they were 1% high and 2% for 50 bond lengths, and 1% high and 13% for 53 coordination numbers. No formation energy or thermal conductivity was compared.", "properties": {"density": {"bar": "met", "least_change_taken_as_resolved": "12%"}, "Young's modulus": {"bar": "missed, with an error in a change of 21% (23% among films), against a bar of 11% and 64% for predicting no change", "least_change_taken_as_resolved": "26%"}, "refractive index": {"bar": "missed, with an error in a change of 4.1% among films, against a bar of 3.5% and 19% for predicting no change", "least_change_taken_as_resolved": "7%"}, "dielectric constant κ": {"bar": "missed, with an error in a change of 37% (45% among films), against a bar of 15% and 90% for predicting no change", "least_change_taken_as_resolved": "57%"}, "Tauc gap": {"bar": "missed, with an error in a change of 23%, against a bar of 9% and 39% for predicting no change", "least_change_taken_as_resolved": "26%"}, "mean bond length": {"bar": "missed, with an error in a change of 2.7% among films, against a bar of 2% and 22% for predicting no change", "least_change_taken_as_resolved": "4%"}, "mean coordination number": {"bar": "missed, with an error in a change of 13% (15% among films), against a bar of 10% and 69% for predicting no change", "least_change_taken_as_resolved": "17%"}}}, "atoms_in_the_cell": {"O": 71, "Ta": 14, "Ti": 18}, "density_g_per_cm3": 5.672, "mean_coordination": 5.531, "mean_bond_length_angstrom": 1.943, "formation_energy_ev_per_atom": -3.151, "static_dielectric_constant": 22.368, "refractive_index": 2.241, "tauc_gap_ev": 4.192, "electronic_dielectric_constant": 4.764, "hse06_gap_between_levels_at_gamma_ev": 4.022, "failures": ["It gave no elastic constants. They came out unstable, which this method's noise can cause."], "structure_from_the_learned_potential": {"cubic_cell_side_angstrom": 10.991, "positions_angstrom": {"O": [[3.133, 10.309, 9.674], [8.795, 6.743, 3.172], [9.458, 4.718, 4.97], [1.004, 9.681, 5.172], [9.136, 7.281, 5.544], [6.864, 6.328, 7.088], [2.76, 4.857, 1.497], [4.158, 4.68, 4.03], [0.071, 9.592, 1.569], [1.352, 0.303, 7.579], [2.878, 10.587, 3.841], [10.442, 1.113, 0.87], [8.404, 9.709, 0.387], [2.115, 0.737, 1.537], [4.452, 1.573, 9.16], [6.364, 3.905, 2.578], [2.024, 1.471, 9.86], [1.916, 4.943, 6.678], [8.959, 9.592, 4.721], [8.156, 3.181, 7.01], [7.9, 0.531, 7.92], [10.755, 0.2, 9.624], [7.506, 2.72, 4.312], [4.233, 2.444, 0.588], [2.829, 2.41, 7.209], [7.242, 9.043, 2.838], [4.947, 10.743, 0.346], [6.279, 6.652, 4.354], [0.823, 6.415, 8.653], [4.03, 10.937, 6.514], [0.597, 5.235, 3.295], [5.35, 4.415, 8.64], [0.864, 3.554, 9.176], [3.467, 7.085, 5.751], [9.196, 6.99, 10.257], [3.636, 6.655, 8.217], [6.482, 0.197, 5.364], [7.498, 6.261, 0.79], [0.924, 3.067, 0.752], [9.206, 0.977, 5.578], [7.076, 8.788, 6.184], [7.873, 8.724, 8.836], [0.527, 6.973, 5.763], [6.775, 2.371, 9.976], [6.127, 8.776, 0.387], [0.038, 8.101, 3.608], [1.475, 6.595, 0.375], [0.335, 0.353, 3.394], [5.438, 10.936, 2.841], [4.584, 1.853, 4.431], [0.031, 8.852, 9.977], [4.841, 6.796, 2.131], [5.378, 4.809, 0.146], [3.864, 7.504, 10.728], [5.199, 9.175, 8.496], [5.858, 3.944, 6.088], [9.568, 2.411, 9.549], [9.926, 9.607, 7.152], [6.214, 6.978, 9.516], [1.813, 2.929, 3.386], [10.626, 5.109, 10.763], [9.84, 2.586, 3.276], [8.016, 4.567, 9.139], [4.816, 8.876, 4.394], [2.715, 6.705, 3.34], [2.527, 8.809, 1.907], [7.609, 1.036, 1.771], [10.94, 2.886, 6.347], [8.533, 3.749, 1.078], [1.639, 8.626, 7.674], [3.129, 4.655, 9.941]], "Ta": [[9.293, 2.861, 5.413], [0.57, 1.909, 2.429], [3.184, 0.736, 7.955], [7.989, 10.642, 6.181], [7.726, 7.878, 4.327], [10.332, 6.232, 4.226], [2.078, 6.835, 6.999], [0.38, 9.874, 8.3], [5.538, 3.394, 4.372], [1.227, 9.644, 3.194], [6.643, 10.314, 1.591], [3.331, 0.869, 0.16], [8.746, 5.079, 10.756], [4.538, 10.796, 4.574]], "Ti": [[2.411, 4.723, 3.224], [6.017, 5.497, 1.622], [8.056, 2.629, 2.468], [1.629, 4.639, 10.907], [0.25, 1.998, 10.245], [10.521, 8.772, 5.482], [5.141, 3.074, 10.054], [4.479, 5.985, 9.58], [6.804, 4.664, 7.519], [8.08, 2.175, 8.688], [7.58, 7.992, 10.486], [1.342, 3.445, 7.409], [10.162, 10.277, 0.267], [0.13, 6.979, 10.122], [6.547, 8.052, 7.849], [4.433, 7.122, 4.203], [2.965, 7.15, 1.495], [4.563, 9.164, 10.159]]}}, "structure_relaxed_by_dft": {"cubic_cell_side_angstrom": 10.988, "positions_angstrom": {"O": [[3.198, 10.255, 9.644], [8.785, 6.782, 3.107], [9.57, 4.7, 4.861], [0.997, 9.671, 5.149], [9.214, 7.226, 5.509], [6.759, 6.381, 7.078], [2.805, 4.837, 1.505], [4.153, 4.692, 4.056], [0.092, 9.591, 1.57], [1.374, 0.106, 7.59], [2.877, 10.581, 3.886], [10.454, 1.092, 0.878], [8.429, 9.654, 0.427], [2.145, 0.75, 1.574], [4.329, 1.626, 9.19], [6.334, 3.902, 2.584], [1.892, 1.292, 9.903], [2.037, 4.877, 6.719], [9.059, 9.528, 4.73], [8.154, 3.245, 7.018], [7.975, 0.603, 7.835], [10.455, 0.277, 9.542], [7.508, 2.804, 4.339], [4.203, 2.457, 0.575], [2.727, 2.274, 7.214], [7.256, 9.099, 2.904], [4.987, 10.746, 0.284], [6.319, 6.65, 4.386], [0.873, 6.317, 8.707], [4.067, 10.895, 6.529], [0.585, 5.255, 3.054], [5.274, 4.514, 8.627], [0.922, 3.499, 9.22], [3.483, 7.047, 5.806], [9.255, 6.941, 10.282], [3.519, 6.86, 8.317], [6.523, 0.143, 5.257], [7.526, 6.21, 0.72], [0.947, 3.044, 0.767], [9.248, 1.032, 5.409], [7.145, 8.802, 6.193], [7.97, 8.658, 8.879], [0.607, 6.772, 5.631], [6.699, 2.447, 9.783], [6.163, 8.756, 0.437], [0.115, 8.083, 3.594], [1.524, 6.604, 0.394], [0.335, 0.366, 3.409], [5.352, 10.894, 2.796], [4.593, 1.835, 4.436], [0.071, 8.881, 9.99], [4.878, 6.775, 2.177], [5.353, 4.84, 0.141], [3.912, 7.515, 10.797], [5.325, 9.297, 8.491], [5.822, 3.91, 6.13], [9.498, 2.69, 9.702], [9.77, 9.702, 7.097], [6.155, 7.06, 9.534], [1.776, 2.958, 3.46], [10.695, 5.101, 10.8], [9.826, 2.591, 3.215], [7.958, 4.714, 9.08], [4.813, 8.849, 4.437], [2.733, 6.691, 3.368], [2.571, 8.819, 1.928], [7.59, 1.04, 1.783], [10.877, 2.883, 6.479], [8.462, 3.75, 1.08], [1.049, 8.454, 7.405], [3.153, 4.647, 9.928]], "Ta": [[9.275, 2.937, 5.436], [0.572, 1.928, 2.454], [3.18, 0.618, 7.986], [8.104, 10.671, 6.058], [7.771, 7.896, 4.356], [10.376, 6.266, 4.054], [2.05, 6.749, 6.995], [0.16, 9.912, 8.317], [5.522, 3.398, 4.393], [1.247, 9.673, 3.195], [6.635, 10.316, 1.617], [3.329, 0.852, 0.153], [8.803, 4.999, 10.695], [4.567, 10.782, 4.589]], "Ti": [[2.404, 4.731, 3.223], [6.042, 5.488, 1.617], [8.046, 2.643, 2.478], [1.653, 4.62, 10.93], [0.174, 1.998, 10.272], [10.683, 8.613, 5.656], [5.046, 3.145, 10.024], [4.441, 6.052, 9.583], [6.745, 4.717, 7.524], [8.108, 2.203, 8.655], [7.605, 7.931, 10.529], [1.345, 3.405, 7.449], [10.145, 10.263, 0.283], [0.176, 6.971, 10.149], [6.614, 8.119, 7.847], [4.469, 7.089, 4.25], [3.002, 7.159, 1.527], [4.664, 9.141, 10.149]]}}, "run_times": ["melt and quench on the learned potential PET-MAD-S 1.6 (with VASP's single points, to correct its pressure), 6 runs (100 to 103 atoms): 5,602 to 8,747 s each on 4 vCPUs (AMD EPYC).", "r²SCAN+rVV10 relaxation in VASP, 6 runs (100 to 103 atoms): 804 to 8,308 s each on 16 vCPUs (AMD EPYC, Intel Xeon).", "r²SCAN response to a field in VASP, 4 runs (100 to 103 atoms): 965 to 2,512 s each on 16 vCPUs (AMD EPYC, Intel Xeon).", "r²SCAN+rVV10 force constants in VASP, 4 runs (100 to 103 atoms): 525 to 938 s each on 16 vCPUs (AMD EPYC, Intel Xeon).", "r²SCAN+rVV10 elastic constants in VASP, 5 runs (100 to 103 atoms): 975 to 1,702 s each on 16 vCPUs (AMD EPYC).", "HSE06 levels in VASP, 4 runs (100 to 103 atoms): 255 to 347 s each on 16 vCPUs (AMD EPYC).", "r²SCAN optical spectrum in VASP, 4 runs (100 to 103 atoms): 924 to 1,080 s each on 16 vCPUs (AMD EPYC).", "r²SCAN+rVV10 elastic constants in VASP, with no result: 1,097 s on 16 vCPUs (AMD EPYC)."]}